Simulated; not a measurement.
{"formula": "Pt5Zn4Ga", "space_group": "P4/mmm", "property": "optical response and colour of a metal", "method": {"name": "r²SCAN", "program": "dft", "known_error": "In our tests on 21 metals, its reflectance near 633 nm missed the measured one by 4 percentage points in the median, but by 19 to 28 in copper, TiN and AuAl₂, and in an earlier test by 38 in VN."}, "notes": ["The spectrum is that of independent particles, without local fields or spin–orbit coupling. The free electrons' damping isn't calculated, but taken as 0.1 eV. The transitions between bands are smeared by 0.1 eV, and their lifetimes, which would smooth peaks and dips, are left out.", "A reflectance is a flat surface's at normal incidence, and the colour is that of its mirror reflection in daylight. They and ε are means over polarisations. The film is free-standing and has that mean ε, and the sunlight is AM1.5G. The sphere is far smaller than the wavelength, and a value for a range is a mean over photon energy.", "The lowest plasmon is taken as the first energy at which ε₁ rises through zero with an ε₂ under 2, or under 5 if that zero is sharp. The strongest peak of energy loss can lie far higher. Over 8 eV ε₁ often grazes zero, so the plasmon can be many eV wide, and another zero could have counted. Its energy hasn't been tested against measurement."], "structure": {"cell": {"a": 2.844, "c": 17.642}, "sites": [["Pt", "1a", 0, 0, 0], ["Pt", "2g", 0, 0, 0.1986], ["Pt", "2g", 0, 0, 0.4017], ["Zn", "2h", 0.5, 0.5, 0.099], ["Zn", "2h", 0.5, 0.5, 0.2968], ["Ga", "1d", 0.5, 0.5, 0.5]], "relaxed_in": "r²SCAN", "starting_structure": "a calculated one from the Alexandria database"}, "values": {"unscreened_plasma_energy_of_free_electrons_eV": 7.13, "least_unscreened_plasma_energy_over_polarisations_eV": 6.43, "polarisation_of_plasmon_and_onset": "along c", "lowest_plasmon_eV": 15.9, "interband_onset_eV": null, "reflectance_percent": {"450 nm": 48, "550 nm": 54, "633 nm": 59, "650 nm": 59}, "permittivity_at_633_nm": {"ε1": -5.2, "ε2": 13}, "interband_ε2": {"0.5 eV": 32, "0.75 eV": 17, "1 eV": 13, "1.25 eV": 16, "1.5 eV": 13, "2 eV": 12, "3 eV": 11, "5 eV": 6.8}, "plasmonic_quality_−ε1/ε2_at_633_nm": 0.4, "colour_CIELAB": {"L*": 79, "a*": 1, "b*": 7, "C*": 7}, "sunlight_absorbed_by_an_opaque_piece_percent": 35, "daylight_through_a_10_nm_film_percent": 34, "width_of_hyperbolic_range_eV": 0.0, "absorption_of_a_small_sphere_in_water_um2_per_um3": {"400 to 700 nm": 20, "700 to 1350 nm": 5.7}, "mean_interband_ε2_from_800_to_2500_nm": 17}, "ground_state": {"method": "r²SCAN", "program": "dft", "energy_above_hull_meV_per_atom": 27, "magnetic_order": "none"}, "notes_on_the_results": {"notes": ["The free electrons' plasma energy is 7.13 eV (6.4 across c and 8.3 along c). The plasmon is given for light polarised along c, where the crystal conducts best. That polarisation's ε₁ first rises through zero at 4.83 eV, but with an ε₂ of 5.2 that is too damped to count as a plasmon. The lowest zero that is sharp, or has little loss, is the plasmon at 15.90 eV.", "For light polarised along c, the ε₂ of the transitions between bands is already over 1 at 0.3 eV, the lowest energy that is looked at, so no onset is given. A clear window, in which it stays under 1 just above the plasmon, is looked for only where the plasmon lies under 5 eV.", "At 633 nm, by axis, ε is −0.77 + 15i across c and −14 + 9.2i along c. Depending on the polarisation, it reflects 50% across c and 77% along c, a contrast of 27 points.", "The absorption of a small sphere of it in water has no strong, clear peak between 0.5 and 5 eV, but rises to 55 μm² per μm³ by 5 eV. The sphere's plasmon needs ε₁ near −3.5 and a small ε₂.", "From 2.13 eV to 3.55 eV, ε₁ is negative for one polarisation and positive for another, and that is the widest of several such stretches. But to count as hyperbolic it has to be larger in size than ε₂ in both, and no such range is 0.05 eV wide. Within that stretch it comes nearest at 2.96 eV, where ε is 1.6 + 12i across c and −2.2 + 7.8i along c."]}, "run_times": {"this_property": ["r²SCAN single point with independent-particle optics (10 atoms, 484 k-points, 242-point k-mesh for the optics, 149 bands, k·p interpolation between the k-points): 2.1 min on 4 vCPUs (AMD EPYC)."]}}